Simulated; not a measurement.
{"formula": "Hf2Pt2InSb", "space_group": "I-42d", "property": "surface energy and band edges", "of": {"face": "(0 0 1)", "termination": "half a plane of Pt, with Hf2InSb at 1.59 Å beneath it as cut"}, "method": {"name": "r²SCAN on a slab, with HSE06 for the band edges that are marked so", "program": "dft", "known_error": "In our tests on ten faces, ionisation energies were on average 0.4 eV off in HSE06 and 0.8 in r²SCAN, and up to 1.1 and 1.7 too low (MgO), and seven faces' affinities 0.3 and 0.4 eV off on average, and up to 0.9 and 1.2; the surface energy is untested."}, "notes": ["The band edges given are the crystal's own.", "The surface stress is rough: in our test on one face of a metal, it went from 0.8 to 1.9 N/m with the mesh and the thickness.", "The cut leaves half of one plane on each side, and a face that ends in a whole plane can have very different values.", "The slab is bare and stoichiometric. A learned potential (PET-OMat) chose its cut and starting positions, from which r²SCAN relaxed it, with its middle held. A reconstruction may have been missed.", "The values leave out spin–orbit coupling.", "The remaining notes are on the crystal's structure and ground state.", "In an intermetallic compound, boride, carbide or silicide of a transition metal, the gap in r²SCAN can be too wide as well as too narrow."], "caution": "Some of these results are doubtful; see the notes after them.", "structure": {"cell": {"a": 6.342, "c": 12.727}, "sites": [["Hf", "8c", 0, 0, 0.2451], ["Pt", "8d", 0.2553, 0.25, 0.125], ["In", "4a", 0, 0, 0], ["Sb", "4b", 0, 0, 0.5]], "relaxed_in": "r²SCAN", "starting_structure": "a calculated one from the Open Quantum Materials Database", "slab": {"atoms": 36, "thickness_A": 19.1, "surface_cell": {"a": 6.34, "b": 6.34, "gamma": 90.0}}}, "values": {"surface_energy_J_per_m2": 1.95, "ionisation_energy_eV": 4.67, "electron_affinity_eV": 3.65, "ionisation_energy_hse06_eV": 4.74, "electron_affinity_hse06_eV": 3.55, "work_function_eV": 3.97, "gap_at_face_eV": 0.0, "tensile_surface_stress_averaged_over_directions_N_per_m": 1.3, "outer_atoms_move_out_from_slab_middle_A": {"Pt": -0.37}}, "ground_state": {"method": "r²SCAN", "program": "dft", "energy_above_hull_meV_per_atom": 0, "magnetic_order": "none"}, "notes_on_the_results": {"notes": ["The face has states of its own at the Fermi level. Moments or a larger reconstruction could open a gap and lower the energy.", "HSE06 was run on a mesh that is coarse for a slab with no gap, so its band edges are less sure.", "The cut breaks 9.9 Hf–Pt (2.73 to 2.77 Å), 5.0 Hf–In (3.12 Å), 5.0 Hf–Sb (3.24 Å), 5.0 Pt–In (2.77 Å) and 5.0 Pt–Sb (2.73 Å) bonds per nm², for the two new faces together.", "Another cut of this face gives 2.07 J/m², as the mean of its two sides."]}, "run_times": {"this_property": ["The learned potential PET-OMat, first guess at the structure, which DFT may not use (12 atoms): 13 s on 4 vCPUs (Intel Xeon).", "The learned potential PET-OMat, screening and relaxations of candidate slabs, 3 runs (at most 128 atoms): from 37 s (1 face) to 2.8 min (13 faces) on 16 vCPUs, summing to 4.1 min.", "r²SCAN single point, 19 runs: from 22 s (36 atoms, 9 k-points, cell with vacuum) to 2.7 min (60 atoms, 49 k-points, cell with vacuum) on 16 vCPUs (AMD EPYC), summing to 20 min.", "r²SCAN single point, 9 runs: from 12 s (12 atoms, 4×4×4 k-mesh) to 89 s (24 atoms, 60 k-points) on 4 vCPUs, summing to 7.2 min.", "r²SCAN relaxation in a fixed cell, 12 runs (cell with vacuum): from 22 s (24 atoms, 9 k-points, 6 steps) to 2.9 min (60 atoms, 25 k-points, 4 steps) on 16 vCPUs (AMD EPYC), summing to 13 min.", "HSE06 single point with band energies (12 atoms, 75 k-points, bands at 2 k-points): 63 s on 16 vCPUs (AMD EPYC).", "r²SCAN single point with band energies, 2 runs (12 atoms, bands at 1 k-point): 10 s (32 k-points) and 15 s (75 k-points) on 4 vCPUs (AMD EPYC).", "r²SCAN single point with band energies, 3 runs (cell with vacuum): from 67 s (36 atoms, 25 k-points, bands at 16 k-points) to 3.2 min (72 atoms, 10 k-points, bands at 14 k-points) on 16 vCPUs (AMD EPYC), summing to 6.3 min.", "HSE06 single point, 5 runs (cell with vacuum): from 68 s (24 atoms, 9 k-points) to 4.8 min (48 atoms, 6 k-points) on 16 vCPUs (AMD EPYC), summing to 14 min.", "Together these used 16 vCPU-hours.", "These runs were for 5 cuts of its faces together."]}}